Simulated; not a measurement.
{"title": "Dissociative adsorption, on bare Cu(111): Ni(CO)₄ dissociates at its bond to CO", "sort": "dissociative adsorption", "process": "Steps of this sort occur in chemical vapour and atomic layer deposition. These molecules and this surface are one of many combinations that were calculated for comparison, and need not be a working process.", "equation": "Ni(CO)₄ → Ni(CO)₃* + CO*", "notation": "A star marks what is bound to the surface. CO is carbonyl.", "surface": "bare Cu(111)", "molecules": ["Ni(CO)₄, tetracarbonylnickel"], "series": [{"series": "on several surfaces: Ni(CO)₄ dissociates at its bond to CO", "what_changes": "the surface", "here": "bare Cu(111)"}], "method": {"slab": "The slab was cut from the bulk crystal, with 4 atomic layers. The lowest 2 are held at the bulk's places. The cell has r²SCAN+rVV10's own lattice constants. For this record DFT relaxed all but the 32 held atoms of the slab's 64 (Cu₆₄), in a periodic cell of 10.07 by 10.07 Å at 120° (0.88 nm²) that is 25 Å high.", "dft": "Plane-wave PAW DFT in our DFT code, with a cutoff of 540 eV (around which the plane waves fade out), a 4×4 mesh of k-points shifted from Γ by 0.5 and 0.5 of a step, Gaussian smearing of 0.2 eV and a dipole correction. Each gas is one molecule in a box, at the same cutoff. Structures were converged on r²SCAN+rVV10's own forces, to 0.03 eV/Å unless a doubt says otherwise, by our optimiser, in which a learned potential only chooses the next point. Each energy is then a single point with a search for lower electronic states, magnetic ones included. The values in rev-vdW-DF2 and RPBE are such single points on r²SCAN+rVV10's structures, and not those methods' own minima or saddles. RPBE has no dispersion term, so can put a state that dispersion binds, as it does a large adsorbed molecule, far too high.", "search": "Paths were searched with the potential PET-MAD (PET-MAD-S 1.6, learned from r²SCAN without spin), with D3(BJ) added. From 6 choices of reacting atoms it relaxed 196 poses with the bonds half made, tried to climb from 19 of them to saddles, and drove the bonds from 20 other starts, and found 39 paths, repeats included. The choices were of these sorts: over one Cu atom; with the molecule's Ni brought to a Cu atom bonded to nine Cu, and its C to a Cu atom bonded to nine Cu; with only the ligand brought to a Cu atom bonded to nine Cu. A second learned potential made 141 further searches for saddles and relaxed 200 poses of the adsorbed gas. 10 of the lowest paths were then tried in DFT. The record gives one that runs downhill from the gas if there is one, and otherwise the lowest, preferring those without side reactions. Each saddle has a negative curvature in DFT, and was followed down on both sides. A lower path, or another reaction altogether, may exist. Any barrier between the gas and the path's start wasn't searched for in DFT.", "zero_point_terms": "They are harmonic, from the vibrations of 11 atoms at and around the reacting bonds, with all the others held. Each is for r²SCAN+rVV10's own states, and needn't suit a method whose value is between others.", "warnings": "The optimiser's points go through the program's interface for dynamics, which can warn of a trajectory's energy whenever the search jumps to an unrelated structure. A real change of electronic state at a given structure shows against its single point, and is then listed as a doubt."}, "known_errors": ["This sort of step missed our check against measurements. Against 10 barriers from the gas to the dissociation of H₂, CH₄ and NH₃ on elemental metals, derived from experiments, r²SCAN+rVV10 was off by 0.34 eV on average (55% of their mean size), and too low in 9. Of 24 differences over 0.3 eV between those cases, r²SCAN+rVV10 had the right sign in 24, and was off by 0.26 eV (35%) on average. Most of the references are for a rigid face, where ours relaxes. That of H₂ on Ru is on the way in from the gas, where ours is a later saddle. No precursor was checked.", "In 97 random steps of this kind, searched with one potential, a second search with twice the tries found a path more than 0.1 eV lower, or one with no barrier, in 16, where barriers averaged 0.9 eV. Three slower ones hadn't ended, and neither search can find a mechanism that wasn't among its routes.", "On our structures, mostly of non-metals, VASP's single points repeated 133 of r²SCAN+rVV10's barriers to 0.008 eV on average (1% of their mean size), and 159 reaction energies to 0.012 eV (1%). A finer k-mesh moved such values by under 0.01 eV on average (under 1%), and by 0.17 eV at most.", "Energies are electronic ones, extrapolated to no smearing, with no zero-point, thermal or entropy terms and no spin–orbit coupling. They hold for this slab and coverage, and the slab's size wasn't varied for this case."], "reacting_bonds": {"site_and_mechanism": "with the molecule's Ni brought to a Cu atom bonded to nine Cu, and its C to a Cu atom bonded to nine Cu", "bonds_to_break": ["Ni65–C68"], "pairs_that_the_search_drew_together": ["Ni65–Cu60", "C68–Cu59"]}, "outcome": "One saddle was found on the path.", "values": [{"quantity": "barrier", "definition": "The energy of the saddle less that of the path's start.", "eV": {"r²SCAN+rVV10": 0.08, "rev-vdW-DF2": 0.09, "RPBE": 0.1}, "agreement": "The slab's 2 methods with dispersion span 0.01 eV.", "zero_point_term_to_add_eV": {"r²SCAN+rVV10": -0.01}}, {"quantity": "saddle's energy from the gas", "definition": "The energy of the saddle less that of the reactants apart. It's negative where the saddle lies below the gas's level.", "eV": {"r²SCAN+rVV10": -1.12, "rev-vdW-DF2": -0.55, "RPBE": 0.92}, "agreement": "The slab's 2 methods with dispersion agree on the sign, and span 0.57 eV, or 51% of r²SCAN+rVV10's value. RPBE, without dispersion, has the opposite sign to r²SCAN+rVV10.", "zero_point_term_to_add_eV": {"r²SCAN+rVV10": -0.05}}, {"quantity": "reverse barrier", "definition": "The energy of the saddle less that of the path's end.", "eV": {"r²SCAN+rVV10": 0.24, "rev-vdW-DF2": 0.26, "RPBE": 0.26}, "agreement": "The slab's 2 methods with dispersion span 0.02 eV, or 8% of r²SCAN+rVV10's value.", "zero_point_term_to_add_eV": {"r²SCAN+rVV10": 0.0}}, {"quantity": "largest rise", "definition": "Each method's own largest rise from one state to a later one, between the reactants and the products, among the states that it calculated. In r²SCAN+rVV10 it's from the path's start to the saddle.", "eV": {"r²SCAN+rVV10": 0.08, "rev-vdW-DF2": 0.09, "RPBE": 0.92}, "agreement": "The slab's 2 methods with dispersion span 0.01 eV.", "zero_point_term_to_add_eV": {"r²SCAN+rVV10": -0.01}}, {"quantity": "adsorption energy", "definition": "The energy of the path's start less that of the reactants apart. It's negative where the gas binds, before it reacts. Only places near the reacting sites were searched.", "eV": {"r²SCAN+rVV10": -1.2, "rev-vdW-DF2": -0.65, "RPBE": 0.83}, "agreement": "The slab's 2 methods with dispersion agree on the sign, and span 0.55 eV, or 46% of r²SCAN+rVV10's value. RPBE, without dispersion, has the opposite sign to r²SCAN+rVV10.", "zero_point_term_to_add_eV": {"r²SCAN+rVV10": -0.04}}, {"quantity": "reaction energy", "definition": "The energy of the path's end less that of the reactants apart. It's negative where the step releases energy. The product is the minimum in which this path ends, and may not be the lowest.", "eV": {"r²SCAN+rVV10": -1.36, "rev-vdW-DF2": -0.81, "RPBE": 0.66}, "agreement": "The slab's 2 methods with dispersion agree on the sign, and span 0.55 eV, or 40% of r²SCAN+rVV10's value. RPBE, without dispersion, has the opposite sign to r²SCAN+rVV10.", "zero_point_term_to_add_eV": {"r²SCAN+rVV10": -0.05}}, {"quantity": "reaction energy to the lowest product found", "definition": "The same equation's energy, to the lowest product of a separate search over sites and conformers, which a learned potential proposed and DFT relaxed. No path to that product was calculated. This case's series take this value. Its route or site, before it relaxed: with the molecule's Ni brought to a Cu atom bonded to nine Cu, and its C to a Cu atom bonded to nine Cu. In it Ni65 is bonded to C70, C68, C72, Cu55, Cu60 and Cu59; C66 is bonded to O67, Cu62, Cu63 and Cu51.", "eV": {"r²SCAN+rVV10": -1.73, "rev-vdW-DF2": -1.2, "RPBE": 0.23}, "agreement": "The slab's 2 methods with dispersion agree on the sign, and span 0.53 eV, or 31% of r²SCAN+rVV10's value. RPBE, without dispersion, has the opposite sign to r²SCAN+rVV10."}], "rate_constants": {"about": "log₁₀ of rates in s⁻¹ over one saddle at one site, by harmonic transition-state theory. Each takes its method's energies, and r²SCAN+rVV10's quantum vibrations of the atoms that the zero-point terms cover, with those under 50 cm⁻¹ raised to that. The spread is that of the methods with dispersion. It isn't the whole error, since tunnelling, other paths, anharmonic motion and the other atoms' entropy are left out. None is given where a barrier is too low for the theory, or from a molecule that the method binds by under 3kT. They haven't been checked against measurements, and aren't rates of growth or etching.", "tables": [{"of": "From the path's start over the saddle. The molecule can desorb instead, so this doesn't rank gases by how readily they react.", "rates": [{"celsius": 100, "log10_per_second": {"r²SCAN+rVV10": 11.8, "rev-vdW-DF2": 11.5, "RPBE": null}, "spread_in_decades": 0.3}, {"celsius": 200, "log10_per_second": {"r²SCAN+rVV10": 12.0, "rev-vdW-DF2": 11.8, "RPBE": null}, "spread_in_decades": 0.2}, {"celsius": 300, "log10_per_second": {"r²SCAN+rVV10": 12.1, "rev-vdW-DF2": 12.0, "RPBE": null}, "spread_in_decades": 0.1}, {"celsius": 400, "log10_per_second": {"r²SCAN+rVV10": 12.2, "rev-vdW-DF2": 12.1, "RPBE": null}, "spread_in_decades": 0.1}]}, {"of": "Backwards from the path's end over the saddle.", "rates": [{"celsius": 100, "log10_per_second": {"r²SCAN+rVV10": 9.0, "rev-vdW-DF2": 8.8, "RPBE": 8.7}, "spread_in_decades": 0.2}, {"celsius": 200, "log10_per_second": {"r²SCAN+rVV10": 9.7, "rev-vdW-DF2": 9.6, "RPBE": 9.5}, "spread_in_decades": 0.1}, {"celsius": 300, "log10_per_second": {"r²SCAN+rVV10": 10.2, "rev-vdW-DF2": 10.1, "RPBE": 10.0}, "spread_in_decades": 0.1}, {"celsius": 400, "log10_per_second": {"r²SCAN+rVV10": 10.5, "rev-vdW-DF2": 10.4, "RPBE": 10.4}, "spread_in_decades": 0.1}]}]}, "states": {"about": "All of these are r²SCAN+rVV10's, unless a key names another method. An atom's number is its place in the cell, and a bonded neighbour is any atom within about 1.3 times the sum of the covalent radii, which at a saddle can be a mere contact. Energies count from the surface before the step, with any arriving gas far away. An imaginary wavenumber is from DFT's curvature along a direction that the optimiser's model gave, so its size is a lower limit. Stiff vibrations are the harmonic ones above 1300 cm⁻¹, of the atoms around the reacting bonds alone. Where a molecule has no bound empty level, its LUMO is a state of its box. A d band's centre is taken from 10 eV below the Fermi level to 5 eV above. The dipole is the whole cell's, and is positive where its positive end is on top.", "in_order": [{"state": "the surface before the step", "is": "a minimum", "bonded_neighbours_Å": {"Cu59": "9 Cu at 2.50 to 2.52", "Cu60": "9 Cu at 2.50 to 2.52"}, "bader_charges_e": {"Cu59": -0.03, "Cu60": -0.03}, "work_function_eV": 4.93, "d_band_centres_from_the_fermi_level_eV": {"Cu59": -2.64, "Cu60": -2.64}, "dipole_e_Å": 0.0}, {"state": "the arriving gas", "is": "a molecule of NiC₄O₄", "lengths_Å": {"Ni65–C68": 1.79}, "stiff_vibrations_per_cm": [2095, 2095, 2096, 2170], "bonded_neighbours_Å": {"Ni65": "C72 1.79, C68 1.79, C70 1.79, C66 1.79", "C68": "O69 1.14, Ni65 1.79"}, "bader_charges_e": {"Ni65": 0.61, "C68": 1.03}, "homo_lumo_gap_eV": {"r²SCAN+rVV10": 4.84}}, {"state": "the path's start", "is": "a minimum", "energy_eV": -1.2, "lengths_Å": {"Ni65–C68": 1.95, "Ni65–Cu60": 2.53, "C68–Cu59": 1.95}, "stiff_vibrations_per_cm": [1892, 1894, 1913, 2140], "bonded_neighbours_Å": {"Cu59": "C68 1.95, 9 Cu at 2.49 to 2.62, Ni65 2.53", "Cu60": "C70 1.95, 9 Cu at 2.50 to 2.62, Ni65 2.53", "Ni65": "C72 1.77, C70 1.94, C66 1.94, C68 1.95, Cu60 2.53, Cu59 2.53, Cu55 2.53", "C68": "O69 1.16, Ni65 1.95, Cu59 1.95"}, "bader_charges_e": {"Cu59": 0.08, "Cu60": 0.08, "Ni65": 0.51, "C68": 0.85, "sum over the atoms from the gas": -0.49}, "work_function_eV": 4.87, "dipole_e_Å": 0.04, "other_bonds_since_the_reactants": "Cu55–Ni65, Cu55–C66, Cu59–Ni65 and Cu60–C70 formed"}, {"state": "the saddle", "is": "a saddle", "energy_eV": -1.12, "lengths_Å": {"Ni65–C68": 2.4, "Ni65–Cu60": 2.47, "C68–Cu59": 1.86}, "imaginary_wavenumber_per_cm": 150, "stiff_vibrations_per_cm": [1903, 1904, 1924, 2131], "bonded_neighbours_Å": {"Cu59": "C68 1.86, 9 Cu at 2.50 to 2.62, Ni65 2.55", "Cu60": "C70 1.99, Ni65 2.47, 9 Cu at 2.50 to 2.62", "Ni65": "C72 1.77, C66 1.87, C70 1.88, Cu60 2.47, Cu55 2.48, Cu59 2.55", "C68": "O69 1.16, Cu59 1.86"}, "bader_charges_e": {"Cu59": 0.12, "Cu60": 0.07, "Ni65": 0.47, "C68": 0.81, "sum over the atoms from the gas": -0.57}, "work_function_eV": 4.99, "dipole_e_Å": -0.02, "other_bonds_since_the_reactants": "Cu55–Ni65, Cu55–C66 and Cu60–C70 formed"}, {"state": "the path's end", "is": "a minimum", "energy_eV": -1.36, "lengths_Å": {"Ni65–C68": 3.45, "Ni65–Cu60": 2.42, "C68–Cu59": 2.1}, "stiff_vibrations_per_cm": [1853, 1929, 1951, 2119], "bonded_neighbours_Å": {"Cu59": "C68 2.10, 9 Cu at 2.51 to 2.61, Ni65 2.60", "Cu60": "C70 2.12, Ni65 2.42, 9 Cu at 2.49 to 2.63", "Ni65": "C72 1.77, C70 1.81, C66 1.81, Cu60 2.42, Cu55 2.42, Cu59 2.60", "C68": "O69 1.17, Cu58 2.00, Cu63 2.00, Cu59 2.10"}, "bader_charges_e": {"Cu59": 0.08, "Cu60": 0.06, "Ni65": 0.44, "C68": 0.74, "sum over the atoms from the gas": -0.63}, "work_function_eV": 5.14, "dipole_e_Å": -0.1, "other_bonds_since_the_reactants": "Cu55–Ni65, Cu55–C66, Cu58–C68, Cu59–Ni65, Cu60–C70 and Cu63–C68 formed"}]}, "structures": {"about": "Positions in Å of the reacting groups and the atoms that hold them, with the vacuum along +z. The slab is periodic in its plane, so two bonded atoms may be printed a cell apart. The minima and saddles are r²SCAN+rVV10's.", "the path's start": "Cu55 4.98 1.43 12.24; Cu58 8.81 -0.75 12.11; Cu59 7.60 1.43 12.24; Cu60 6.28 3.70 12.24; Cu63 10.09 1.46 12.11; Ni65 6.29 2.19 14.27; C66 4.65 1.16 14.15; O67 3.91 0.67 14.90; C68 7.98 1.22 14.14; O69 8.75 0.79 14.90; C70 6.32 4.13 14.15; O71 6.34 5.02 14.89; C72 6.29 2.20 16.04; O73 6.29 2.20 17.18", "the saddle": "Cu55 4.97 1.43 12.25; Cu58 8.81 -0.74 12.13; Cu59 7.59 1.44 12.21; Cu60 6.28 3.70 12.24; Cu63 10.09 1.47 12.12; Ni65 6.24 2.23 14.23; C66 4.66 1.23 14.22; O67 3.88 0.75 14.93; C68 8.23 0.93 13.88; O69 8.79 0.53 14.82; C70 6.15 4.10 14.19; O71 6.06 5.01 14.90; C72 6.61 2.08 15.95; O73 6.83 2.01 17.06", "the path's end": "Cu55 4.98 1.42 12.23; Cu58 8.80 -0.74 12.16; Cu59 7.58 1.44 12.29; Cu60 6.29 3.70 12.23; Cu63 10.08 1.47 12.16; Ni65 6.05 2.32 14.20; C66 4.52 1.35 14.30; O67 3.69 0.83 14.90; C68 9.00 0.62 13.60; O69 9.17 0.52 14.75; C70 6.12 4.13 14.30; O71 6.14 5.12 14.90; C72 6.83 1.88 15.73; O73 7.25 1.64 16.76"}, "run_times": ["search for the step's paths with the learned potential PET-MAD and D3(BJ) (73 atoms): 1,054 s on 16 vCPUs (AMD EPYC).", "first guesses at the step's saddles with the learned potential PET-MAD and D3(BJ) (73 atoms): 288 s on 16 vCPUs (AMD EPYC).", "searches for saddles and their ends with a learned potential, and not DFT, 3 runs (73 atoms): 7 to 243 s each on one shared H100.", "turning groups about their bonds, with no energies: 2 s on 4 vCPUs (AMD EPYC).", "relaxations with a learned potential, and not DFT, 2 runs (73 atoms): 17 to 28 s each on one shared H100.", "checks of the proposed structures with the learned potential PET-MAD and D3(BJ), 2 runs (73 atoms): 17 to 244 s each on 8 vCPUs (AMD EPYC, Intel Xeon).", "r²SCAN+rVV10 relaxation in our DFT code, with the learned potential PET-MAD choosing the steps, 7 runs (64 to 73 atoms): 107 to 500 s each on 16 vCPUs (AMD EPYC, Intel Xeon).", "r²SCAN+rVV10 single point in our DFT code, with a search for lower electronic states, 10 runs (64 to 73 atoms): 573 to 2,090 s each on 16 vCPUs (AMD EPYC, AMD EPYC 9755, Intel Xeon).", "r²SCAN+rVV10 relaxation of a molecule in our DFT code, with the learned potential PET-MAD choosing the steps (9 atoms): 34 s on 8 vCPUs (AMD EPYC).", "r²SCAN+rVV10 single point of a molecule in our DFT code, with a search for lower electronic states (9 atoms): 33 s on 8 vCPUs (AMD EPYC).", "r²SCAN+rVV10 search for saddles and their ends in our DFT code, with the learned potential PET-MAD choosing the steps (73 atoms): 14,280 s on 16 vCPUs (Intel Xeon).", "search for the lowest product with the learned potential PET-MAD and D3(BJ) (73 atoms): 304 s on 16 vCPUs (AMD EPYC).", "rev-vdW-DF2 single point in our DFT code, with a search for lower electronic states, 2 runs (64 to 73 atoms): 378 to 590 s each on 16 vCPUs (AMD EPYC, AMD EPYC 9755).", "RPBE single point in our DFT code, with a search for lower electronic states, 2 runs (64 to 73 atoms): 287 to 503 s each on 16 vCPUs (AMD EPYC, Intel Xeon).", "rev-vdW-DF2 single point of a molecule in our DFT code, with a search for lower electronic states (9 atoms): 54 s on 8 vCPUs (Intel Xeon).", "RPBE single point of a molecule in our DFT code, with a search for lower electronic states (9 atoms): 12 s on 8 vCPUs (AMD EPYC).", "rev-vdW-DF2 single points on 3 structures in our DFT code, with a search for lower electronic states (73 atoms): 1,841 s on 16 vCPUs (AMD EPYC 9755).", "RPBE single points on 3 structures in our DFT code, with a search for lower electronic states (73 atoms): 1,638 s on 16 vCPUs (Intel Xeon).", "r²SCAN+rVV10 force constants by finite differences in our DFT code, 4 runs (64 to 73 atoms): 486 to 4,957 s each on 16 vCPUs (AMD EPYC, Intel Xeon 6975P-C).", "r²SCAN+rVV10 force constants by finite differences in our DFT code (9 atoms): 457 s on 8 vCPUs (Intel Xeon)."]}